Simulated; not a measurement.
{"formula": "USn2Se4", "space_group": "Pbam", "property": "band gap", "method": {"name": "HSE06, without phonons or spin–orbit coupling", "program": "dft", "known_error": "We have no test on such magnets, and in our tests on four magnetic dioxides of actinides HSE06 missed the measured gap by 0.3 eV on average."}, "notes": ["Spin–orbit coupling, which is left out, splits a partly filled f shell, and may change this gap markedly.", "The remaining notes are on the crystal's structure and ground state.", "A partly filled 5f shell has several states in r²SCAN, and a calculation can end in one that is up to 0.1 eV per atom above the lowest, with another gap and another ranking of the magnetic orders.", "The ground state's moments on uranium are the spins alone, without the orbital moments that spin–orbit coupling brings. The real moments on uranium, and their order, may be quite different, or they may vanish.", "r²SCAN puts the filled 5f levels of uranium too high and the empty ones too low, so the real gap may be much wider than r²SCAN's.", "r²SCAN+rVV10 can choose the wrong magnetic order, or give one to a crystal that really has none."], "caution": "The crystal's structure or ground state is in some doubt; see the notes after the results.", "structure": {"cell": {"a": 7.88, "b": 13.058, "c": 4.151}, "sites": [["U", "2a", 0, 0, 0], ["Sn", "4h", 0.1575, 0.3418, 0.5], ["Se", "4g", 0.1193, 0.7965, 0], ["Se", "4h", 0.2389, 0.0421, 0.5]], "relaxed_in": "r²SCAN+rVV10", "starting_structure": "a calculated one from the Alexandria database"}, "values": {"band_gap_eV": 1.57, "gap_type": "direct", "valence_top_at": "Γ", "conduction_bottom_at": "Γ", "least_direct_gap_eV": 1.57, "band_gap_with_spin_orbit_eV": null}, "ground_state": {"method": "r²SCAN+rVV10", "program": "dft", "energy_above_hull_meV_per_atom": 39, "band_gap_eV": 0.52, "band_gap_with_spin_orbit_eV": 0.4, "magnetic_order": "ferromagnetic", "kind_of_order_is_decided_in_this_method": false}, "notes_on_the_results": {"notes": ["Both edges belong to the majority spin.", "HSE06 with spin–orbit coupling isn't set up here for magnets. The change that the coupling makes in r²SCAN+rVV10 would leave a gap of 1.46 eV, but what it does to this partly filled shell there needn't hold in HSE06.", "The remaining notes are on the crystal's structure and ground state.", "The magnetic order is undecided, since the lowest states are too close to rank with confidence.", "The magnetic order is in doubt, since the runs that ranked the orders may have filled the orbitals differently."]}, "run_times": {"this_property": ["HSE06 single point with band energies, 2 runs (14 atoms, 20 k-points, bands at 7 k-points, spin-polarised): 12 to 28 min each on 16 vCPUs (Intel Xeon).", "PBEsol+U single point, 2 runs (14 atoms, 6 k-points, spin-polarised): 20 to 64 s each on 4 vCPUs (Intel Xeon).", "PBEsol+U search for the lowest filling of the orbitals (14 atoms, 6 k-points, spin-polarised, light settings): 5.5 min on 4 vCPUs (Intel Xeon).", "Together these used 11 vCPU-hours."]}}